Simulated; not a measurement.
{"formula": "Rb2SiAs2", "space_group": "Ibam", "property": "band gap under pressure", "method": {"name": "r²SCAN+rVV10, from cells of slightly less and more volume with the shape and atoms relaxed, at 0 K", "program": "dft", "known_error": "In our tests of r²SCAN on nine mostly stiff crystals without moments, the gap's dE/d ln V was on average 1.0 eV from the measured one and its dE/dP 7 meV per GPa, though a soft crystal's error per GPa can be many times that."}, "notes": ["The remaining notes are on the crystal's structure and ground state.", "The gap in r²SCAN+rVV10 is typically 20 to 30% too narrow, by our tests."], "caution": "Some of these results are doubtful; see the notes after them.", "structure": {"cell": {"a": 7.221, "b": 13.758, "c": 6.374}, "sites": [["Rb", "8j", 0.1618, 0.3549, 0], ["Si", "4a", 0, 0, 0.25], ["As", "8j", 0.162, 0.0966, 0]], "relaxed_in": "r²SCAN+rVV10", "starting_structure": "a calculated one from the Materials Project"}, "values": {"gap_slope_with_pressure_meV_per_GPa": 15.7, "gap_slope_with_log_volume_eV": -0.36, "least_direct_gap_slope_with_log_volume_eV": null, "hydrostatic_bulk_modulus_GPa": 23.0}, "ground_state": {"method": "r²SCAN+rVV10", "program": "dft", "energy_above_hull_meV_per_atom": 0, "band_gap_eV": 1.31, "magnetic_order": "none"}, "notes_on_the_results": {"notes": ["With 2% less and more volume (steps of 0.02 in ln V), and the shape and atoms relaxed, the pressure changes by +0.49 and −0.43 GPa, which is a bulk modulus of 23.0 GPa. Each 1% of volume changes a by 0.44%, b by 0.35% and c by 0.21%.", "The r²SCAN+rVV10 gap changes by +7 meV when squeezed and by −8 meV when stretched, so dE/d ln V is −0.36 eV and dE/dP is 15.7 meV per GPa.", "The least direct gap changes by +8 meV when squeezed and by −75 meV when stretched. Those make no single slope. The squeezed side alone gives a dE/d ln V of −0.39 eV and the stretched side −3.76, and neither counts as a result.", "A slope of under 1 eV in the volume is within the method's error, so even its sign is unsure."]}, "run_times": {"this_property": ["r²SCAN+rVV10 relaxation in a fixed cell, 6 runs (10 atoms, 135 k-points): from 9 s (3 steps) to 14 s (4 steps) on 16 vCPUs (AMD EPYC), summing to 67 s.", "r²SCAN+rVV10 single point with band energies, 3 runs (10 atoms, 32 k-points, bands at 40 k-points): 17 to 18 s each on 4 vCPUs (AMD EPYC), summing to 52 s.", "Together these used 21 vCPU-minutes."]}}